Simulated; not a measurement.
{"property": "how strain changes a hop's barrier", "host": "bixbyite Sc2O3", "formula": "Sc2O3", "defect": "an interstitial Li", "symbol": "Li_i", "method": "Plane-wave PAW DFT, in a supercell of 160 sites with one k-point away from Γ, Gaussian smearing of 0.01 eV and no symmetry, at 0 K and without vibrations, dispersion or spin–orbit coupling. The starts are the lowest form and the highest saddle of the lowest path for long-range travel that a search with elastic bands had found in r²SCAN, without strain and with an older build. r²SCAN relaxed the atoms to 0.005 eV/Å without strain, and to 0.01 at each strain of the series. The saddle, to twice those forces, came from a minimum-mode search that tested its curvature and order once but not its ends, and was mostly followed by relaxations across that mode and our own Newton steps along it. HSE06 and PBEsol each moved the atoms again, without strain. Each method has its own lattice and elastic constants, and its cutoff's middle is 570 eV in r²SCAN, 510 eV in HSE06 and 510 eV in PBEsol. Each relaxed cell was searched for lower electronic states. A strained one starts from the unstrained structure and magnetic order, so another form may come lower under strain. Dipoles come from the stress less the perfect supercell's, averaged over the defect's own symmetry. Charged formation energies have Kumagai and Oba's correction, with r²SCAN's static permittivity and its slope in the strain. Their dipoles take the band edge's own slope, in place of the program's estimated offset. A barrier is a plain difference of energies.", "known_error": "This kind missed its check against measurements. The main methods missed five measured migration volumes, all small, by 93% of their mean size on average. Only one was in a host with a gap, germanium, where r²SCAN has the right sign but over twice the size. No saddle's anisotropy was checked. A migration volume can depend on the supercell's size, mostly in oxides and Ge. In r²SCAN a larger supercell changed 13 of 77 migration volumes by over 10% and 0.5 Å³, with a median of 19% among those. Ten of them were among the 32 in oxides, and two among the five in Ge.", "definitions": "Strain and stress are positive in tension. The conventional cell's a lies along x and its b in the plane of x and y, and tensors are listed as xx, yy, zz, yz, xz and xy. The elastic dipole is minus the formation energy's slope in the strain, with the atoms' chemical potentials fixed. The relaxation volume is that energy's slope in the pressure, where 1 Å³ is 6.24 meV/GPa. It's the crystal's change of volume at a fixed number of sites. An atom's listed neighbours are only its nearest, and may leave out bonds that are over about a tenth longer. A charged defect's values depend on where its electrons go, and have the Fermi level tied to the valence band's top unless they name the conduction band. Where a strain splits either edge, dipoles and slopes take its mean. The barrier is the saddle's energy over the lowest form's, which needn't lie beside it, and leaves out the defect's formation. The migration dipole is the saddle's less the mean over the lowest form's orientations, and a positive migration volume means that pressure raises the barrier. Under biaxial strain the crystal is a film on the named plane with a free face, and under uniaxial stress a bar along the named direction with free sides, both by linear elasticity. Slopes are for the printed orientation under each equivalent plane or direction. The series takes at each sign the one that lowers the energy most, as if the defect could turn, and does so for the form and the saddle separately, so it gives the easiest copy of this hop, which needn't be enough for long-range travel. The barrier's slopes hold only while a strain splits the lowest form's orientations by less than kT.", "notes": ["Another form lay within 0.15 eV of the lowest, and could fall below it under strain.", "This charge needn't be the stable one at a given Fermi level."], "host_crystal": {"space_group": "Ia-3", "a_b_c_Å": {"r²SCAN": [9.834, 9.834, 9.834], "HSE06": [9.825, 9.825, 9.825], "PBEsol": [9.788, 9.788, 9.788]}, "volume_per_atom_Å3": {"r²SCAN": 11.89, "HSE06": 11.85, "PBEsol": 11.72}, "bulk_modulus_GPa": {"r²SCAN": 182, "HSE06": 182, "PBEsol": 179}, "elastic_constants_in_r²SCAN_GPa": {"C11": 288, "C12": 129, "C44": 93}, "band_gap_eV": {"r²SCAN": 4.44, "HSE06": 5.71, "PBEsol": 3.86}, "gap_under_pressure_meV_per_GPa": {"r²SCAN": 8.3, "HSE06": 8.1, "PBEsol": 6.1}}, "lowest_form": {"charge": 1, "net_spin_μB": 0, "structure_in_r²SCAN": {"point_group_within_0.1_Å": "2", "in_words": "One Li lies between the sites, with 2 O at 1.77 Å, 2 O at 2.01 Å and 1 Sc at 2.43 Å.", "nearest_atoms_Å": ["Li 0.00 0.00 0.00", "O -0.93 -1.06 1.06", "O 0.93 -1.06 -1.06", "O -1.29 1.07 -1.11", "O 1.29 1.07 1.11", "Sc 0.00 2.43 0.00"]}, "Bader_charges_and_volumes_in_r²SCAN": "Li +0.86 e and 2.4 Å³; the perfect host's O -1.40 e and 14.1 Å³; the perfect host's Sc +2.10 e and 8.6 Å³", "elastic_dipole_eV": {"r²SCAN": [5.6, 5.0, 5.3, 0.0, -1.5, 0.0], "HSE06": [5.6, 4.9, 5.3, 0.0, -1.5, 0.0], "PBEsol": [5.6, 5.0, 5.3, 0.0, -1.5, 0.0]}, "relaxation_volume_Å3": {"r²SCAN": 4.7, "HSE06": 4.6, "PBEsol": 4.7}, "relaxation_volume_with_the_Fermi_level_at_the_conduction_band_Å3": {"r²SCAN": 6.0, "HSE06": 5.9, "PBEsol": 5.7}}, "saddle": {"charge": 1, "net_spin_μB": 0, "structure_in_r²SCAN": {"point_group_within_0.1_Å": "1", "in_words": "One Li lies between the sites, with 3 O at 1.75 to 1.81 Å and 3 Sc at 2.36 to 2.43 Å.", "nearest_atoms_Å": ["Li 0.00 0.00 0.00", "O -0.46 -1.60 0.55", "O 1.65 0.27 0.56", "O -0.53 0.65 -1.61", "Sc 1.08 1.93 -0.83", "Sc -2.04 -0.82 -0.87", "Sc 0.69 -0.75 2.21"]}, "Bader_charges_and_volumes_in_r²SCAN": "Li +0.86 e and 2.7 Å³", "elastic_dipole_eV": {"r²SCAN": [5.1, 5.5, 5.8, -2.1, 1.4, 3.1], "HSE06": [4.9, 5.2, 5.6, -2.1, 1.5, 3.1], "PBEsol": [5.1, 5.5, 5.9, -2.0, 1.4, 3.0]}, "relaxation_volume_Å3": {"r²SCAN": 4.8, "HSE06": 4.6, "PBEsol": 4.9}, "relaxation_volume_with_the_Fermi_level_at_the_conduction_band_Å3": {"r²SCAN": 6.1, "HSE06": 5.9, "PBEsol": 5.9}}, "hop": {"largest_moves_between_its_ends": "Li by (1.2, -1.2, -1.0) Å", "barrier_eV": {"r²SCAN": 0.53, "HSE06": 0.56, "PBEsol": 0.51}, "migration_dipole_eV": {"r²SCAN": [-0.2, 0.1, 0.5, -2.1, 1.4, 3.1], "HSE06": [-0.4, 0.0, 0.3, -2.1, 1.5, 3.1], "PBEsol": [-0.2, 0.2, 0.6, -2.0, 1.4, 3.0]}, "migration_volume_Å3": {"r²SCAN": 0.1, "HSE06": 0.0, "PBEsol": 0.2}, "slopes_of_the_barrier": {"meV_per_%_of_biaxial_strain": {"(0 0 1)": {"r²SCAN": 5, "HSE06": 6, "PBEsol": 5}, "(0 1 0)": {"r²SCAN": -1, "HSE06": 0, "PBEsol": -2}, "(1 0 0)": {"r²SCAN": -8, "HSE06": -6, "PBEsol": -9}}, "meV_per_%_of_strain_under_uniaxial_stress": {"[1 1 0]": {"r²SCAN": -36, "HSE06": -36, "PBEsol": -36}, "[1 -1 0]": {"r²SCAN": 40, "HSE06": 41, "PBEsol": 39}, "[1 0 -1]": {"r²SCAN": 17, "HSE06": 18, "PBEsol": 17}, "[1 0 1]": {"r²SCAN": -18, "HSE06": -18, "PBEsol": -18}, "[0 1 -1]": {"r²SCAN": -29, "HSE06": -28, "PBEsol": -29}, "[0 1 1]": {"r²SCAN": 22, "HSE06": 23, "PBEsol": 22}}}, "classical_rates_with_an_assumed_prefactor_of_1e13_per_s": {"at_400_°C": {"log10_of_hops_per_s": {"r²SCAN": 9.0, "HSE06": 8.8, "PBEsol": 9.2}, "factor_at_1_GPa_of_pressure": {"r²SCAN": 0.99, "HSE06": 1.0, "PBEsol": 0.98}, "range_of_the_methods_in_decades": 0.4}}}, "agreement_of_the_methods": "Each of the defect's volumes and slopes has 3 methods. Of the 11 that aren't close to zero, they agree on every sign, and their range is a median 5% of the largest size.", "series_in_r²SCAN": {"hydrostatic_pressure": {"volume_change_%": [-1.5, 0.0, 1.5], "pressure_GPa": [2.83, 0.0, -2.64], "lowest_form": {"mean_distance_from_Li_to_its_2_nearest_O_Å": [1.76, 1.767, 1.773]}, "saddle": {"mean_distance_from_Li_to_its_3_nearest_O_Å": [1.761, 1.775, 1.788]}, "barrier_eV": [0.536, 0.533, 0.532]}, "biaxial_strain_on_(0 0 1)_unless_another_is_named": {"strain_%": [-2.0, -1.0, 0.0, 1.0, 2.0], "stress_GPa": [-6.42, -3.11, 0.0, 2.92, 5.64], "volume_change_per_unit_strain": 1.1, "lowest_form": {"plane": ["(1 0 0)", "(1 0 0)", null, "(0 1 0)", "(0 1 0)"], "mean_distance_from_Li_to_its_2_nearest_O_Å": [1.757, 1.762, 1.767, 1.771, 1.777]}, "saddle": {"plane": ["(0 0 1)", "(0 0 1)", null, "(1 0 0)", "(1 0 0)"], "mean_distance_from_Li_to_its_3_nearest_O_Å": [1.758, 1.766, 1.775, 1.784, 1.795]}, "barrier_eV": [0.523, 0.531, 0.533, 0.529, 0.518]}, "uniaxial_stress_along_[1 1 0]_unless_another_is_named": {"strain_%": [-1.0, 0.0, 1.0], "stress_GPa": [-2.34, 0.0, 2.25], "volume_change_per_unit_strain": 0.42, "lowest_form": {"direction": ["[1 0 1]", null, "[1 0 -1]"], "mean_distance_from_Li_to_its_2_nearest_O_Å": [1.766, 1.767, 1.769]}, "saddle": {"direction": ["[1 -1 0]", null, "[1 1 0]"], "mean_distance_from_Li_to_its_3_nearest_O_Å": [1.774, 1.775, 1.779]}, "barrier_eV": [0.51, 0.533, 0.519]}}, "run_times": ["r²SCAN relaxation and search for lower states of the perfect supercell, in the DFT code (160 atoms): 311 s on 8 vCPUs (AMD EPYC).", "r²SCAN relaxation and search for lower states, in the DFT code (161 atoms): 233 s on 8 vCPUs (AMD EPYC).", "r²SCAN relaxations and searches for lower states under strain of the perfect supercell, in the DFT code, 8 runs (160 atoms): 551 to 1,122 s each on 8 vCPUs (AMD EPYC).", "r²SCAN relaxations and searches for lower states under strain, in the DFT code (161 atoms): 1,870 s on 8 vCPUs (AMD EPYC).", "r²SCAN saddle search and search for lower states, in the DFT code (161 atoms): 1,119 s on 8 vCPUs (AMD EPYC).", "r²SCAN saddle searches and searches for lower states under strain, in the DFT code (161 atoms): 6,101 s on 8 vCPUs (Intel Xeon).", "HSE06 relaxation and search for lower states of the perfect supercell, in the DFT code (160 atoms): 33 s on one H200.", "HSE06 relaxation and search for lower states, in the DFT code (161 atoms): 35 s on one H100.", "HSE06 saddle search and search for lower states, in the DFT code (161 atoms): 44 s on one H100.", "PBEsol relaxation and search for lower states of the perfect supercell, in the DFT code (160 atoms): 114 s on 8 vCPUs (AMD EPYC).", "PBEsol relaxation and search for lower states, in the DFT code (161 atoms): 170 s on 8 vCPUs (AMD EPYC).", "PBEsol saddle search and search for lower states, in the DFT code (161 atoms): 418 s on 8 vCPUs (Intel Xeon)."]}